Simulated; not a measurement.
{"formula": "YCd4O(BO3)3", "space_group": "Cm", "property": "the gap and the moments in a hybrid functional", "method": {"name": "a hybrid functional, starting from the crystal as relaxed in r²SCAN", "program": "dft", "settings": {"hybrid": "r2SCANh"}, "run_in": "r²SCANh", "as_run": ["The DFT code calculated the crystal as relaxed in r²SCAN, with no atom moved, in r²SCANh, which has 10% exact exchange at every range, with the rest of exchange and correlation from r²SCAN."], "in_general": "Bands and any moments are made self-consistent in the hybrid from the ground state's magnetic order, with atoms held and without spin–orbit coupling. The less a crystal screens, the more exact exchange it needs. In our tests against 125 nonmagnetic solids' measured gaps, HSE06 was mostly nearer where PBE0 gave under 5 eV, which averaged 0.5 too wide. PBE0 was nearer above. Beyond 6.5 eV both fell short. The DFT code gives the levels and the moments, and our own scripts find the band edges among them."}, "notes": ["The DFT code calculated the crystal as relaxed in r²SCAN, with no atom moved, in r²SCANh, which has 10% exact exchange at every range, with the rest of exchange and correlation from r²SCAN."], "values": {"band_gap_by_r²SCANh_in_eV": 3.52}, "structure": {"cell": {"a": 7.924, "b": 15.726, "c": 3.491, "beta": 99.99}, "sites": [["Y", "2a", 0.0006, 0, -0.0041], ["Cd", "4b", 0.1401, 0.3882, 0.3351], ["Cd", "4b", 0.2615, 0.184, 0.6337], ["B", "2a", 0.3693, 0, 0.7062], ["B", "4b", 0.4513, 0.3039, 0.0868], ["O", "2a", 0.195, 0, 0.5832], ["O", "2a", 0.8236, 0, 0.4231], ["O", "4b", 0.0879, 0.1417, 0.0681], ["O", "4b", 0.2901, 0.324, 0.8919], ["O", "4b", 0.4556, 0.0763, 0.7671], ["O", "4b", 0.476, 0.2323, 0.3129]], "relaxed_in": "r²SCAN", "starting_structure": "a measured one from the Crystallography Open Database"}, "notes_on_the_results": {"notes": ["Band gap (r²SCANh): 3.52 eV, indirect, from the zone-boundary point k = (0, 1, 0) to Γ. The least direct gap is 3.67 eV, at Γ. r²SCAN's own gap is 2.66 eV, and its least direct gap is 2.81 eV. Here k is in the reciprocal axes of the conventional cell."]}, "run_times": {"this_calculation": ["r²SCANh single point with band energies (18 atoms, 48 k-points, bands at 3 k-points): 52 s on 16 vCPUs (Intel Xeon)."]}}